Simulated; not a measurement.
{"formula": "Ti3WAl2", "space_group": "P4/mmm", "property": "magnetic ground state among collinear orders", "method": {"name": "r²SCAN", "program": "dft", "known_error": "On metals with no moment on V to Ni or in an f shell in our tests, it told rightly whether a magnet has a net moment or is an antiferromagnet in 4 of 7, gave moments to 7 of 18 that have no magnetic order, and made weak magnets' moments several times too large. Its competing phases and elements may have used any of our builds. Put on one zero, their energies agreed within 0.13 meV per atom in nine of ten, but about one magnetic run in fifty ended in another state."}, "notes": ["The moments are spins alone, and a site's is that within a sphere whose radius is about 0.4 of its atom's shortest bond.", "A label such as Ti1 counts that element's sites, in the structure's order.", "The values with spin–orbit coupling rest on a further run, with no atom moved and the spins started along c. All the others leave it out."], "caution": "Some of these results are doubtful; see the notes after them.", "structure": {"cell": {"a": 3.236, "c": 9.226}, "sites": [["Ti", "1a", 0, 0, 0], ["Ti", "2g", 0, 0, 0.3424], ["W", "1d", 0.5, 0.5, 0.5], ["Al", "2h", 0.5, 0.5, 0.1744]], "relaxed_in": "r²SCAN", "starting_structure": "a calculated one from the Alexandria database"}, "values": {"magnetic_order": "antiferromagnetic", "kind_of_order_is_decided_in_this_method": false, "net_moment_μB_per_formula_unit": 0.0, "site_moments_μB": {"Ti1": [0.27, -0.27]}, "with_spin_orbit": {"sizes_of_spin_moments_μB": {"Ti": {"from": 0.02, "to": 0.32}}}, "without_it_on_the_same_k_points": {"sizes_of_spin_moments_μB": {"Ti": {"from": 0.02, "to": 0.32}}}, "list_of_orders": [{"order": "the ground state's order (spins opposed in all of the Ti1–Ti1 pairs at 9.23 Å)", "energy_meV_per_magnetic_atom": -2.5}, {"order": "parallel spins (0.1 μB on Ti)", "energy_meV_per_magnetic_atom": 0}, {"order": "no moments", "energy_meV_per_magnetic_atom": 1.8}]}, "ground_state": {"method": "r²SCAN", "program": "dft", "energy_above_hull_meV_per_atom": 21}, "notes_on_the_results": {"notes": ["By their coarse meshes of k-points, the list's energies can be several meV off.", "The magnetic order is undecided, since the lowest states are too close to rank with confidence. The values are for one of them. Spins are parallel out to 9.15 Å, and opposed in all of the Ti1–Ti1 pairs at 9.23 Å and in none at 9.71 Å. The spins form alternating (001) layers, 9.2 Å apart. Only some starts reach its moments, and DFT often gives such a metal moments that the real one lacks, so this one's may not be real.", "This is the lowest state found from seven collinear starts. The list's distances and energies, per magnetic atom, are from rougher runs with fewer k-points, on the structure relaxed from parallel spins. With the full k-points, and relaxed only where that promised a gain, this state lies 3.2 meV per magnetic atom below parallel spins. Relaxing this order promised next to no gain, so its structure is the one to which the parallel start relaxed. The atoms that count as magnetic here are 1/3 of the Ti."]}}